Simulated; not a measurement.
{"material": "P6₃/mmc C(0001) on P-6m2 MoC(11-20)", "family": "joints between two conductors", "design": {"substrate": "MoC", "film": "C P6_3/mmc", "fit": 1}, "method": "One abrupt interface between two stoichiometric slabs in vacuum, at 0 K, with the film strained to the substrate. Indices are on the axes of each space group's standard setting. Each crystal was relaxed beforehand in r²SCAN+rVV10 in VASP. The learned potential PET-MAD ranked its faces and endings, and with D3 chose the arrangement, and but for magnetic metals and some other magnets set the film's thinning and inner displacements and each slab's far face, which DFT holds as they are. r²SCAN+rVV10 in our DFT code (PAW, 480 eV, dipole correction) relaxed up to 6 Å on each side of the interface, and the same atoms of each slab alone, for up to three pairs of endings. The values are those of the pair with the highest work of separation less the cost of its two cuts, which is the potential's less what the bare slabs gain in DFT.", "check_against_measurements": {"summary": "The works were compared with published values for 30 pairs. The 6 pairs of solid elements, whose values rest on estimated surface energies, were 0.27 J/m² off (root mean square), but the 24 of a metal on a carbide, nitride or boride, mostly measured as liquid drops and then raised by 28% (the median by which the solid metals' calculated surface energies exceed their liquids' measured surface tensions), were 1.3 J/m² too high on average, and their differences hardly beat predicting none (1.15 against 1.26 J/m²). The work functions of 41 faces, nearly all of elements, were 0.31 eV off, and 0.11 eV too low on average. Works between other compounds, and the distance, are unchecked. About a fifth of the library was added after this comparison: most of its magnets, ordered alloys and semimetals, every crystal of over 24 atoms, and those with Pr, Nd or a noble gas.", "properties": {"work of separation": {"bar": "missed, with an error in a change of 1.18 J/m², against a bar of 0.45 and 1.44 for predicting no change", "least_change_taken_as_resolved": "1.45 J/m²"}, "contact potential": {"bar": "missed, with an error in a change of 0.41 eV, against a bar of 0.30 and 0.82 for predicting no change", "least_change_taken_as_resolved": "0.45 eV"}}}, "warnings": ["Nothing tests how far the two crystals would react in time, or whether this interface could be grown. Other faces, endings or oxygen contents can give very different values."], "caution": "Some of these results are doubtful; see the notes after them.", "substrate": {"formula": "MoC", "space_group": "P-6m2", "lattice_lengths_A": [2.909, 2.909, 2.82], "face": "(11-20)", "cells_in_the_ending": 1, "outer_planes_before_relaxing": "MoC, MoC at 1.5 Å, MoC at 2.9 Å", "on_the_relaxed_bare_face": "each element's outermost atom lies at a depth of 0.0 Å for Mo and 0.1 Å for C", "bare_work_function_eV": 4.31}, "film": {"formula": "C", "space_group": "P6_3/mmc", "lattice_lengths_A": [2.456, 2.456, 6.64], "face": "(0001)", "cells_in_the_ending": 1, "outer_planes_before_relaxing": "C₂, C₂ at 3.3 Å", "note": "The lattice lengths are the unstrained crystal's, and the bare levels the strained film's.", "bare_work_function_eV": 4.36}, "fit": "8 cells of C(0001) on 3 of MoC(11-20), with [11-20] along [1-100], in 42.6 Å² and 112 atoms; the film is strained by +2.6% and −0.6% in the plane and +0.3% along its normal", "values": {"work_of_separation_J_per_m2": 0.65, "shortest_distance_across_A": 2.62, "contact_potential_eV": 0.05}, "standard_errors": {"contact_potential_eV": 0.13}, "definitions": {"work_of_separation_J_per_m2": "The energy to part the interface into two relaxed slabs, with the film still strained.", "shortest_distance_across_A": "The shortest distance between an atom of the substrate and one of the film.", "contact_potential_eV": "The film's work function less the substrate's, on the bare faces that join.", "standard_errors": "Rough allowances for tied endings, a field in a slab, charge in r²SCAN's bands or a semimetal's gap on the k-mesh. They aren't statistical, and leave out the method's own error."}, "search": ["the learned potential PET-MAD, with D3's dispersion, relaxed 32 placings, and has a work of separation of 0.56 J/m² for this one", "MoC ends, before relaxing and in one cell of its face, in MoC, MoC at 1.5 Å, MoC at 2.9 Å", "C ends, before relaxing and in one cell of its face, in C₂, C₂ at 3.3 Å"], "other_endings": [], "bonding": "shortest distance across 2.62 Å (C–Mo, the film's atom first); contacts within 1.17 times their covalent radii and 0.7 Å of both atoms' shortest: C–Mo 7.0 per nm² at 2.62–2.65 Å", "structure": {"cell_A": [[0.0, 5.038, 0.0], [-8.459, 0.0, 0.0], [0.0, 0.0, 36.0]], "symbols": "Mo C Mo C Mo C Mo C Mo C Mo C Mo C Mo C Mo C Mo C Mo C Mo C Mo C Mo C Mo C Mo C Mo C Mo C Mo C Mo C Mo C Mo C Mo C Mo C C C C C C C C C C C C C C C C C C C C C C C C C C C C C C C C C C C C C C C C C C C C C C C C C C C C C C C C C C C C C C C C C", "substrate_atoms": 48, "positions_from_the_learned_potential_A": [[-5.64, 2.45, 6.55], [-4.23, 1.01, 6.65], [-5.64, 0.02, 7.89], [-4.23, 3.39, 7.89], [-5.64, 2.52, 9.35], [-4.23, 0.84, 9.36], [-5.64, 0.0, 10.79], [-4.23, 3.36, 10.8], [-5.64, 2.52, 12.27], [-4.23, 0.84, 12.26], [-5.64, 0.01, 13.73], [-4.23, 3.36, 13.68], [-5.64, 2.55, 15.17], [-4.24, 0.88, 15.21], [-5.64, 4.97, 16.6], [-4.23, 3.56, 16.33], [-2.82, 2.45, 6.55], [-1.41, 1.01, 6.65], [-2.82, 0.02, 7.89], [-1.41, 3.39, 7.89], [-2.82, 2.52, 9.35], [-1.41, 0.84, 9.36], [-2.82, 0.0, 10.79], [-1.41, 3.36, 10.8], [-2.82, 2.52, 12.27], [-1.41, 0.84, 12.26], [-2.82, 0.01, 13.71], [-1.41, 3.36, 13.67], [-2.82, 2.55, 15.15], [-1.41, 0.88, 15.18], [-2.78, 5.01, 16.56], [-1.41, 3.55, 16.28], [-0.0, 2.45, 6.55], [-7.05, 1.01, 6.65], [-8.46, 0.02, 7.89], [-7.05, 3.39, 7.89], [-0.0, 2.52, 9.35], [-7.05, 0.84, 9.36], [-8.46, 0.0, 10.79], [-7.05, 3.36, 10.8], [-8.46, 2.52, 12.27], [-7.05, 0.84, 12.26], [-8.45, 0.01, 13.71], [-7.04, 3.36, 13.68], [-8.45, 2.55, 15.15], [-7.04, 0.88, 15.21], [-0.02, 5.01, 16.56], [-7.05, 3.56, 16.32], [-6.85, 0.66, 29.45], [-5.44, 0.66, 29.45], [-6.87, 0.67, 25.94], [-6.17, 1.93, 25.94], [-6.87, 0.67, 22.45], [-5.45, 0.67, 22.45], [-6.95, 0.69, 18.96], [-6.26, 1.96, 19.08], [-4.74, 4.44, 29.45], [-3.32, 4.44, 29.45], [-4.76, 4.45, 25.94], [-4.06, 0.67, 25.94], [-4.75, 4.45, 22.45], [-3.34, 4.45, 22.45], [-4.85, 4.46, 19.07], [-4.15, 0.69, 18.99], [-6.85, 3.18, 29.45], [-5.44, 3.18, 29.45], [-6.87, 3.19, 25.94], [-6.17, 4.45, 25.94], [-6.87, 3.19, 22.45], [-5.45, 3.19, 22.46], [-6.96, 3.19, 19.1], [-6.25, 4.45, 19.05], [-4.74, 1.92, 29.45], [-3.32, 1.92, 29.45], [-4.76, 1.93, 25.94], [-4.06, 3.19, 25.94], [-4.75, 1.93, 22.46], [-3.34, 1.93, 22.45], [-4.84, 1.96, 19.09], [-4.14, 3.19, 19.13], [-2.62, 0.66, 29.45], [-1.21, 0.66, 29.45], [-2.64, 0.67, 25.94], [-1.94, 1.93, 25.94], [-2.64, 0.67, 22.45], [-1.22, 0.67, 22.45], [-2.73, 0.69, 18.95], [-2.02, 1.96, 19.02], [-0.51, 4.44, 29.45], [-7.55, 4.44, 29.45], [-0.53, 4.45, 25.94], [-8.29, 0.67, 25.94], [-0.52, 4.45, 22.45], [-7.57, 4.45, 22.45], [-0.61, 4.46, 18.97], [-8.37, 0.69, 18.93], [-2.62, 3.18, 29.45], [-1.21, 3.18, 29.45], [-2.64, 3.19, 25.94], [-1.94, 4.45, 25.94], [-2.64, 3.19, 22.45], [-1.22, 3.19, 22.45], [-2.73, 3.2, 19.08], [-2.04, 4.46, 18.98], [-0.51, 1.92, 29.45], [-7.55, 1.92, 29.45], [-0.53, 1.93, 25.94], [-8.29, 3.19, 25.94], [-0.52, 1.93, 22.45], [-7.57, 1.93, 22.45], [-0.62, 1.96, 19.0], [-8.37, 3.2, 19.06]], "relaxed_positions_A": [[-5.64, 2.45, 6.55], [-4.23, 1.01, 6.65], [-5.64, 0.02, 7.89], [-4.23, 3.39, 7.89], [-5.64, 2.52, 9.35], [-4.23, 0.84, 9.36], [-5.64, 0.0, 10.79], [-4.23, 3.36, 10.8], [-5.64, 2.52, 12.25], [-4.23, 0.85, 12.24], [-5.64, 0.0, 13.7], [-4.23, 3.37, 13.69], [-5.64, 2.53, 15.16], [-4.24, 0.83, 15.18], [-5.64, 4.97, 16.57], [-4.23, 3.53, 16.38], [-2.82, 2.45, 6.55], [-1.41, 1.01, 6.65], [-2.82, 0.02, 7.89], [-1.41, 3.39, 7.89], [-2.82, 2.52, 9.35], [-1.41, 0.84, 9.36], [-2.82, 0.0, 10.79], [-1.41, 3.36, 10.8], [-2.82, 2.52, 12.25], [-1.41, 0.85, 12.24], [-2.82, 0.01, 13.7], [-1.41, 3.37, 13.69], [-2.82, 2.54, 15.14], [-1.41, 0.85, 15.16], [-2.81, 4.99, 16.55], [-1.41, 3.52, 16.32], [-0.0, 2.45, 6.55], [-7.05, 1.01, 6.65], [-8.46, 0.02, 7.89], [-7.05, 3.39, 7.89], [-0.0, 2.52, 9.35], [-7.05, 0.84, 9.36], [-8.46, 0.0, 10.79], [-7.05, 3.36, 10.8], [-8.46, 2.52, 12.25], [-7.05, 0.85, 12.24], [-8.46, 0.01, 13.69], [-7.05, 3.37, 13.69], [-8.46, 2.54, 15.14], [-7.05, 0.83, 15.17], [-0.01, 4.99, 16.55], [-7.06, 3.53, 16.37], [-6.99, 0.66, 29.39], [-5.57, 0.66, 29.39], [-7.01, 0.67, 25.88], [-6.31, 1.93, 25.88], [-6.81, 0.67, 22.5], [-5.4, 0.67, 22.51], [-6.94, 0.67, 19.11], [-6.25, 1.93, 19.22], [-4.87, 4.44, 29.39], [-3.46, 4.44, 29.39], [-4.89, 4.45, 25.88], [-4.19, 0.67, 25.88], [-4.69, 4.45, 22.51], [-3.28, 4.45, 22.5], [-4.84, 4.43, 19.23], [-4.14, 0.67, 19.15], [-6.99, 3.18, 29.39], [-5.57, 3.18, 29.39], [-7.01, 3.19, 25.88], [-6.31, 4.45, 25.88], [-6.81, 3.19, 22.51], [-5.39, 3.19, 22.51], [-6.95, 3.17, 19.24], [-6.25, 4.43, 19.21], [-4.87, 1.92, 29.39], [-3.46, 1.92, 29.39], [-4.89, 1.93, 25.88], [-4.19, 3.19, 25.88], [-4.7, 1.93, 22.51], [-3.29, 1.93, 22.5], [-4.83, 1.94, 19.24], [-4.13, 3.18, 19.27], [-2.76, 0.66, 29.39], [-1.34, 0.66, 29.39], [-2.78, 0.67, 25.88], [-2.08, 1.93, 25.88], [-2.58, 0.67, 22.49], [-1.17, 0.67, 22.49], [-2.72, 0.67, 19.1], [-2.02, 1.94, 19.11], [-0.64, 4.44, 29.39], [-7.69, 4.44, 29.39], [-0.66, 4.45, 25.88], [-8.42, 0.67, 25.88], [-0.46, 4.45, 22.49], [-7.51, 4.45, 22.5], [-0.6, 4.44, 19.06], [-8.36, 0.67, 19.06], [-2.76, 3.18, 29.39], [-1.34, 3.18, 29.39], [-2.78, 3.19, 25.88], [-2.08, 4.45, 25.88], [-2.58, 3.19, 22.5], [-1.16, 3.19, 22.49], [-2.72, 3.18, 19.18], [-2.03, 4.45, 19.09], [-0.64, 1.92, 29.39], [-7.69, 1.92, 29.39], [-0.66, 1.93, 25.88], [-8.42, 3.19, 25.88], [-0.47, 1.93, 22.49], [-7.51, 1.93, 22.5], [-0.6, 1.94, 19.09], [-8.36, 3.18, 19.15]], "largest_force_eV_per_A": 0.146}, "notes_on_the_results": {"warnings": ["C has few states at its Fermi level, which its faces, strain or doping can therefore move, and it's calculated without spin–orbit coupling. On this k-mesh its slab shows a gap of 0.26 eV, within which that level is unsure, and the standard errors allow half of it."]}, "run_times": ["structure search with the learned potential PET-MAD and D3 (112 atoms): 420 s on 16 vCPUs (AMD EPYC).", "r²SCAN+rVV10 relaxation of a slab in our DFT code, 3 runs (48 to 112 atoms): 30 to 369 s each on 16 vCPUs (AMD EPYC, Intel Xeon).", "r²SCAN+rVV10 single point of a slab in our DFT code (112 atoms): 237 s on 60 vCPUs (Intel Xeon).", "r²SCAN+rVV10 single point of a slab in our DFT code, 2 runs (48 to 64 atoms): 81 to 88 s each on 16 vCPUs (AMD EPYC)."]}